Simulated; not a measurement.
{"material": "amorphous SiO₂/largely crystalline HfO₂ with an oxide layer of 50% Dy and 50% Ra", "family": "dipole layers between amorphous silica and largely crystalline hafnia", "design": {"dopant": "Dy", "codopant": "Ra", "share": 50}, "added_cations_1e14_per_cm2": {"Dy": 3.63, "Ra": 3.63}, "method": "Learned potentials made this structure. NEP89 quenched the two films, and PET-MAD relaxed them, and then, with every mass set to 25 u, melted the middle of the stack at 5000 K, held it at 3200 K for 4.5 ps, cooled it to 1400 K in 9 ps and then to 100 K, and relaxed it. r²SCAN in our DFT code at 500 eV (PAW, Γ point, dipole correction) then relaxed it for up to 12 steps, towards 0.12 eV/Å. Atoms tagged 0 stayed where the potentials put them, and those tagged 2 moved as one body. The undoped stacks' and crystalline oxides' values were calculated beforehand in our DFT code, with the same PAW files. A threshold shift is the vacuum step of a blank, which is the same stack with a layer of HfO₂, less this stack's. The learned potential is poor for open 4f shells, so it melted Y in place of Dy, and only the DFT relaxation tells the two apart. There Dy is trivalent, with its 4f electrons held in the core, so their levels are left out of the gap.", "check_against_measurements": {"summary": "This method missed its check against measured shifts twice. At first, against the stack with no layer, only three of La, Al, Y, Mg and Sc had the right sign, where four were asked. The blank was brought in after that, and Ti, Ta, Sr and three lanthanides were tried, the last with Y standing in for them in the melt. Differences between layers were then 0.32 V off (root mean square), where 0.25 was allowed and predicting no change gives 0.44. Against the blank, ten of the 11 shifts were too negative, and two of the three measured as positive weren't reproduced. The most negative shift was about twice the largest reported for it, and for the four new elements with negative measured shifts, differences were no better than predicting none. So the check supports a large change's direction, and not its size. Most measured doses are unknown, and two values are inferred from abstracts. The other elements, and the gap, thickness and energy, are unchecked.", "properties": {"threshold shift": {"bar": "missed, with differences between layers 0.32 V off, where 0.25 was allowed and predicting no change gives 0.44, and two of three measured positive shifts not reproduced", "least_change_taken_as_resolved": "0.75 V"}}}, "limits": "There is no silicon channel, gate metal or fixed charge, and the layer was put at the interface by hand. The potentials have no explicit long-range electrostatics. PET-MAD's energies favour large dipoles more than r²SCAN's do, so it probably exaggerates differences between layers. The slab's free faces can set its gap. The melt's height is fixed by an assumed volume for each oxide, which the added thickness mostly repeats.", "caution": "Some of these results are doubtful; see the notes after them.", "zero_of_the_shifts": "The blank only adds HfO₂ to HfO₂, which should shift nothing, yet its vacuum step lies 0.26 ± 0.05 V from that of the stack with no layer, for an unknown cause. So the zero of these shifts is unsure by about that much, and those from the blank were mostly more negative than the measured ones.", "cells": 126, "threshold_shift_V": {"mean": -0.805, "standard_error": 0.084}, "added_thickness_angstrom": {"mean": 3.16, "standard_error": 0.024}, "slab_gap_r2SCAN_plus_HSE06_opening_eV": {"mean": 4.669, "standard_error": 0.048}, "energy_per_cation_from_crystalline_oxide_eV": {"mean": -0.674, "standard_error": 0.034}, "single_cells_shifts_V": [1.36, -1.51, -0.13, -0.94, -1.0, 0.15, -0.63, -1.74, 0.32, -1.13, -0.47, -1.58, -1.04, -1.51, -0.16, -0.27, -1.91, 1.71, 0.14, -0.71, -0.92, -1.21, 1.02, -1.03, 0.21, -1.17, 0.0, -1.67, 0.47, -0.43, -0.28, -1.85, -2.74, -0.31, -0.11, -0.87, -1.17, -0.34, 0.7, -1.61, -1.64, -2.02, -1.83, -1.12, -1.24, -0.52, -1.41, 1.13, -0.96, -0.88, 0.12, -0.48, -0.66, -2.61, -0.37, -0.13, -1.36, -0.63, -0.5, -2.05, -0.93, -0.3, 0.04, -1.08, -1.89, -0.8, -1.82, -3.1, -1.98, -1.1, -1.19, -0.43, -1.03, -0.18, -1.97, -1.82, -3.68, -2.29, -2.19, -1.59, -1.4, 1.17, -0.72, -0.13, -1.58, -1.1, -2.39, -1.01, -0.33, -0.17, 0.06, -0.62, -0.73, 0.02, -1.2, -1.61, -0.23, -1.35, -1.63, 0.2, 0.17, -1.47, -1.53, -0.57, 0.4, -0.75, -0.78, 0.11, -1.04, 0.28, 1.42, -0.93, -1.63, -1.77, 0.95, -0.3, -1.16, -1.07, -0.4, 0.08, 0.5, -0.96, -2.04, -0.26, 0.37, -1.45], "report": "Means over 126 cells, each ± its standard error. Learned potentials melted, quenched and relaxed them, and r²SCAN relaxed their middles further.\nLeft out: 2 because an atom of the melt reached an outer face.\nThreshold shift from the blank: −0.81 ± 0.08 V. Single cells scatter by 0.95 V, with quartiles of −1.50, −0.90 and −0.17 V.\nThat is a dipole of −0.29 ± 0.03 D for each added cation, counted positive where the hafnia's side is positive.\nFrom the stack with no layer, the shift would be −0.53 ± 0.09 V. The check against measurements didn't settle which zero is better.\nFormal ionic charges on the same atoms, with no electronic screening, would give −0.96 ± 0.37 V from the blank.\nIn 4 of the cells, HSE06 at fixed atoms moves the shift by +0.02 ± 0.02 V. That isn't included.\nMeasured with Dy alone, in other stacks: about −0.25 V from a 1 nm cap, of which an unknown share reached the interface (Van Elshocht et al., Journal of Vacuum Science and Technology B 27, 209, 2009).\nNo measured shift was compared for Ra.\nDy: effective coordination number 4.9, with Dy–O bonds of 2.24 Å. Of its oxygens, 54% also bind Si and 49% Hf. Its depths have a standard deviation of 2.1 Å.\nRa: effective coordination number 6.2, with Ra–O bonds of 2.81 Å. Of its oxygens, 32% also bind Si and 72% Hf. Its depths have a standard deviation of 1.9 Å.\nAgainst the stack with no layer, Si–O–Si bridges change by −1.4 ± 0.2 a cell, and oxygens on just one Si by +3.0 ± 0.4. Against the blank, whose HfO₂ itself opens about two bridges, they change by +0.6 ± 0.2 and −1.2 ± 0.4.\nThickness added to the stack with no layer: +3.16 ± 0.02 Å. The melt was held 3.09 Å taller, by an assumed 42.6 Å³ for each added cation with its oxygen, so this thickness mostly repeats an input.\nGap of the whole slab: 4.67 ± 0.05 eV, against 5.09 in the blank. It is r²SCAN's mean of 3.67 eV, plus the 1.00 eV that HSE06 adds in 4 of the cells.\nIn r²SCAN the highest filled state lies 94% on O, with 27% in the two unmelted outer layers. In r²SCAN the lowest empty state lies 53% on O, 28% on Hf, 8% on Si, 6% on Ra, with 45% in the two unmelted outer layers. A state's shares are as our DFT code divides it among the atoms, and another division would give other shares.\nEnergy to take in a cation from Dy₂O₃ (space group 206, relaxed in r²SCAN in VASP) and RaO (space group 225, relaxed in r²SCAN in VASP): −0.67 ± 0.03 eV. It includes what the fast quench leaves in the glass.\nThe learned potential is poor for open 4f shells, so it melted Y in place of Dy, and only the DFT relaxation tells the two apart. There Dy is trivalent, with its 4f electrons held in the core, so their levels are left out of the gap.\nr²SCAN's root mean square force on the melted atoms was 0.41 eV/Å before it relaxed them. The largest force left in a cell has a median of 0.10 eV/Å, and is at most 2.06.", "notes_on_the_results": {"known_limit": "Where our DFT code holds a lanthanide's 4f shell in the core, it uses pslibrary's PAW files with an added f projector. That projector was set by agreement with VASP, so a repeat in VASP isn't wholly independent. "}, "run_times": ["melt and quench of 2 cells with the learned potential PET-MAD, 64 runs (162 atoms): 3,016 to 5,166 s each on 4 vCPUs (AMD EPYC, Intel Xeon).", "r²SCAN relaxation in our DFT code, 126 runs (162 atoms): 286 to 3,027 s each on 16 vCPUs (AMD EPYC, Intel Xeon).", "HSE06 single point in our DFT code, 4 runs (162 atoms): 567 to 840 s each on 16 vCPUs (AMD EPYC)."]}